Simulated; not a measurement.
{"formula": "Sc5Ru4In", "space_group": "P4/mmm", "property": "plasma frequency and Fermi velocity", "method": {"name": "r²SCAN", "program": "The DFT code and BoltzTraP2 26.3.1", "known_error": "In our tests on 28 metals, its plasma frequencies missed the measured ones by 13% in the median and were mostly too high, most of all in the magnets Fe and FeSn, at 1.7 and 2.6 times the measured."}, "notes": ["BoltzTraP2 interpolated the bands from 1965 irreducible k-points. The sums over the Fermi surface are at 300 K, without spin–orbit coupling. The plasma frequency is Drude's, unscreened. All electrons are taken to have one mean free path λ, which isn't calculated. Correlations that make electrons heavier are left out."], "values": {"plasma_frequency_eV": 5.46, "rms_fermi_velocity_1e5_m_per_s": 6.17, "resistivity_times_mean_free_path_1e-16_ohm_m2": 10.6, "lowest_plasma_frequency_eV": 4.46, "highest_plasma_frequency_eV": 5.9, "resistivity_times_mean_free_path_along_best_axis_1e-16_ohm_m2": 9.3, "resistivity_times_mean_free_path_along_worst_axis_1e-16_ohm_m2": 14.8}, "structure": {"cell": {"a": 3.233, "c": 16.776}, "sites": [["Sc", "1a", 0, 0, 0], ["Sc", "2g", 0, 0, 0.1875], ["Sc", "2g", 0, 0, 0.3719], ["Ru", "2h", 0.5, 0.5, 0.0956], ["Ru", "2h", 0.5, 0.5, 0.2869], ["In", "1d", 0.5, 0.5, 0.5]], "relaxed_in": "r²SCAN", "starting_structure": "a calculated one from the Open Quantum Materials Database"}, "ground_state": {"method": "r²SCAN", "program": "dft", "energy_above_hull_meV_per_atom": 2, "magnetic_order": "none"}, "notes_on_the_results": {"notes": ["The plasma frequency is 5.90 eV in the ab plane and 4.46 along c, with a root mean square of 5.46. On their own k-mesh, these sums have 0.53 states per eV and atom at the Fermi level.", "The resistivity times λ is 9.30 × 10⁻¹⁶ Ω m² in the ab plane and 14.8 along c, with a harmonic mean of 10.6."]}, "run_times": {"this_property": ["r²SCAN single point with band energies (10 atoms, 288 k-points, bands at 56 k-points): 18 s on 4 vCPUs (AMD EPYC).", "r²SCAN single point with band energies, 9 runs (10 atoms, 288 k-points): from 10 s (bands at 128 k-points) to 42 s (bands at 982 k-points) on 16 vCPUs (AMD EPYC), summing to 3.2 min.", "BoltzTraP2, band interpolation and Boltzmann transport, 5 runs (10 atoms, 9 bands): from 7 s (56 irreducible k-points) to 33 s (1,965 irreducible k-points) on 4 vCPUs (Intel Xeon), summing to 79 s.", "Together these used 58 vCPU-minutes."]}}